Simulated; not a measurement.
{"formula": "Ba2InZrO6", "space_group": "P4/mmm", "property": "Bader charges", "method": {"name": "r²SCAN, with Bader's analysis of the density", "program": "our DFT code", "known_error": "In our tests on over 100 crystals, our DFT code's and VASP's mean charges of an element differed by 0.01 e in the median, and by about 0.3 e at most, in perchlorates, where our DFT code's match a calculation with all the electrons."}, "notes": ["Sites are numbered by element in the order of the structure's list, and are given only where an element's atoms differ by 0.05 e or more.", "A Bader charge is not an oxidation state: in a salt it's usually smaller, and in an alloy it also counts how the atoms share the space.", "Our own script averages the atoms' charges, and gives any maximum of the density on a bond between two like atoms of a non-metal or metalloid to those atoms.", "Electrons between the atoms, as in an electride, count as an atom's unless the density has a maximum there.", "The remaining notes are on the crystal's structure and ground state.", "r²SCAN can give a metal moments that are too large, or that the real one lacks, and can choose the wrong order."], "caution": "The crystal's structure or ground state is in some doubt; see the notes after the results.", "values": {"mean_charges_e": {"Ba": 1.59, "In": 1.98, "Zr": 2.64, "O": -1.3}, "charges_of_unlike_sites_e": {"O1": -1.36, "O2": -1.24, "O3": -1.3}, "mean_basin_volumes_Å3": {"Ba": 22.9, "In": 10.7, "Zr": 9.9, "O": 14.0}}, "structure": {"cell": {"a": 4.219, "c": 8.438}, "sites": [["Ba", "2g", 0, 0, 0.2433], ["In", "1c", 0.5, 0.5, 0], ["Zr", "1d", 0.5, 0.5, 0.5], ["O", "2e", 0, 0.5, 0.5], ["O", "2f", 0, 0.5, 0], ["O", "2h", 0.5, 0.5, 0.2552]], "relaxed_in": "r²SCAN", "starting_structure": "a calculated one from the Alexandria database"}, "ground_state": {"method": "r²SCAN", "program": "our DFT code", "energy_above_hull_meV_per_atom": 68, "magnetic_order": "ferromagnetic"}, "notes_on_the_results": {"notes": ["The remaining notes are on the crystal's structure and ground state.", "The crystal's carriers and moments are those of holes in its anions' p bands. A functional without exact exchange spreads such holes too far, and so can a hybrid on the same symmetric structure. A real crystal would probably trap them, on single anions or in bonds between two, and not be a magnetic metal."]}, "run_times": {"this_property": ["Our DFT code, r²SCAN single point with Bader charges (10 atoms, 576 k-points, spin-polarised): 1.9 min on 4 vCPUs (Intel Xeon)."]}}